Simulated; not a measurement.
{"formula": "BaCu8As4", "space_group": "I4/m", "property": "phonon-limited electrical resistivity", "method": {"name": "Harmonic phonons and their coupling to the electrons by linear response in PBEsol, without spin–orbit coupling, and then the Boltzmann equation, whose result our own script scales to the converged plasma energy", "program": "dft", "known_error": "In our tests on 16 compounds, which were without spin–orbit coupling, it gave 0.45 to 1.6 times the measured resistivities, and typically 0.75 times."}, "notes": ["The mesh of phonons stands for a supercell 12 Å wide. The electrons' smearing of 0.4 eV, with which the phonons were calculated, can hide a weak charge-density wave. For the sums over the Fermi surface, the phonons and their coupling were interpolated onto a much denser mesh.", "The resistivity that is given without an axis is the inverse of the conductivity's mean over directions, the mean free path is a mean too, and the plasma energy a root mean square.", "In our tests on 19 superconductors, which were without spin–orbit coupling, λ in PBEsol missed the value inferred from experiment by a factor of 1.4 on average.", "It's in PBEsol since the DFT code's linear response in r²SCAN, as we've set it up, could have outlasted the time that we give a run."], "caution": "Some of these results are doubtful; see the notes after them.", "values": {"resistivity_300K_microohm_cm": 34, "resistivity_by_axis_300K_microohm_cm": {"a": 55, "c": 19}, "resistivity_rise_300K_percent_per_K": 0.35, "resistivity_77K_microohm_cm": 6.3, "resistivity_of_8nm_wire_along_best_of_three_axes_300K_microohm_cm": 30, "current_weighted_mean_free_path_300K_nm": 6.4, "drude_lifetime_300K_fs": 13, "electronic_thermal_conductivity_by_wiedemann_franz_300K_W_per_m_K": 22, "plasma_energy_eV": 3.4, "plasma_energy_by_axis_eV": {"a": 2.6, "c": 4.5}, "root_mean_square_fermi_speed_1e6_m_per_s": 0.46, "states_of_both_spins_at_fermi_level_per_eV_per_atom": 0.33, "electron_phonon_coupling_lambda": 0.33, "transport_electron_phonon_coupling": 0.34, "phonon_energy_below_which_half_of_the_transport_coupling_lies_meV": 13, "phonon_energy_below_which_half_of_the_resistivity_at_77K_lies_meV": 11}, "structure": {"cell": {"a": 10.443, "c": 3.928}, "sites": [["Ba", "2a", 0, 0, 0], ["Cu", "8h", 0.0159, 0.3746, 0], ["Cu", "8h", 0.2156, 0.6693, 0], ["As", "8h", 0.241, 0.427, 0]], "relaxed_in": "r²SCAN", "starting_structure": "a measured one from the Crystallography Open Database"}, "ground_state": {"method": "r²SCAN", "program": "dft", "energy_above_hull_meV_per_atom": 0, "magnetic_order": "none"}, "notes_on_the_results": {"notes": ["The values aren't for the structure given, but for the one to which it relaxes again in PBEsol, where its volume is 3.0% smaller.", "In μΩ cm, the resistivity is 1207 times the transport coupling, λ_tr, over the square of the plasma energy in eV, times 0.97 for how fully 300 K excites the phonons, and times 0.97 for the rest: the current favours the states that scatter least, and the bands change within kT of the Fermi level. The rise with temperature and the value at 77 K are by Ziman's formula, which at 77 K lay 10 to 80% above the full Boltzmann equation in our tests.", "The wire is a square one along c, the best of three directions at right angles, whose walls scatter every electron diffusely. Wires in other directions may differ: in our two tests on cubic metals, they gave up to 7% more in NiAl, and about twice as much in ReO₃.", "The mean free path isn't scaled to the converged plasma energy, and its convergence with the mesh for the Fermi surface wasn't checked. With an eighth of the points on the mesh for the Fermi surface, the resistivity comes out within 1%, and the wire's differs by 1%. The full mesh's density of states is within 3% of the converged one. The phonons' own mesh wasn't refined. The phonons were calculated directly at none of the wavevectors that would double the primitive cell, so an instability there could be missed."]}, "run_times": {"this_property": ["PBEsol single point, 2 runs (13 atoms): 7 s (48 k-points) and 28 s (648 k-points) on 4 vCPUs (AMD EPYC).", "PBEsol relaxation (13 atoms, 180 k-points, 6 steps): 12 s on 16 vCPUs (AMD EPYC).", "PBEsol DFPT electron–phonon coupling with its ground state, Boltzmann resistivity and Eliashberg equations (13 atoms, 9×9×9 k-mesh, 3×3×3 q-mesh, 22×22×22 fine k- and q-mesh): 3.5 h on 60 vCPUs (AMD EPYC).", "Together these used 209 vCPU-hours."]}}